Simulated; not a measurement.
{"formula": "Cs2NaScBr6", "space_group": "Fm-3m", "property": "relaxed structure and formation energy", "method": {"name": "r²SCAN+rVV10", "program": "dft"}, "notes": ["A learned potential took the relaxation's first steps, and DFT finished it. No distortion of lower symmetry was looked for, except any that an order of spins or orbitals brings, so the crystal may be unstable against one.", "The hull is built from a list of measured and predicted phases of these elements, in the same method. Most of those were relaxed by a learned potential and then loosely by DFT, which in a few left the potential's cell as it was.", "In our tests the cohesive energies of 22 transition metals missed by 0.4 eV per atom on average, and a compound carries its elements' errors in proportion.", "The formation energy is relative to bcc Cs, bcc Na, hcp Sc (ferromagnetic in r²SCAN+rVV10, unlike the real metal; the moments lower that metal by about 40 meV per Sc atom) and solid Br₂.", "Our list of phases has no other structure of this formula, so none was compared.", "The relaxed crystal is itself among the listed phases, one from the Materials Project.", "The gap of a halide in r²SCAN+rVV10 is typically 25 to 35% too narrow, by our tests."], "structure": {"cell": {"a": 10.977}, "sites": [["Cs", "8c", 0.25, 0.25, 0.25], ["Na", "4a", 0, 0, 0], ["Sc", "4b", 0.5, 0.5, 0.5], ["Br", "24e", 0.2597, 0, 0]], "relaxed_in": "r²SCAN+rVV10", "before_relaxation": {"source": "a calculated one from the Materials Project", "space_group": "Fm-3m", "cell": {"a": 11.275}, "sites": [["Cs", "8c", 0.25, 0.25, 0.25], ["Na", "4a", 0, 0, 0], ["Sc", "4b", 0.5, 0.5, 0.5], ["Br", "24e", 0.2632, 0, 0]]}}, "values": {"formation_energy_eV_per_atom": -2.035, "energy_above_hull_meV_per_atom": 0, "cohesive_energy_eV_per_atom": 3.61, "band_gap_eV": 3.55, "gap_is_direct": false, "least_direct_gap_eV": 3.56, "density_g_per_cm3": 4.08, "volume_Å3_per_atom": 33.07, "magnetic_order": "none", "dimensions_of_bonding": 3, "is_polar": false, "nearest_neighbours_Å": {"Sc–Br": 2.64, "Na–Br": 2.85, "Cs–Br": 3.88}, "neighbours": {"Cs": "12 Br at 3.88 Å [CsBr₁₂ cuboctahedron]", "Na": "6 Br at 2.85 Å [NaBr₆ octahedron]", "Sc": "6 Br at 2.64 Å [ScBr₆ octahedron]", "Br": "1 Sc at 2.64 Å, 1 Na at 2.85 Å and 4 Cs at 3.88 Å"}, "lowest_mixture_of_other_formulas": [{"formula": "Cs3Sc2Br9", "space_group": "P6_3/mmc", "share_of_atoms": 0.7, "formation_energy_eV_per_atom": -2.08, "structure_is_from": "the Materials Project"}, {"formula": "NaBr", "space_group": "Fm-3m", "share_of_atoms": 0.2, "formation_energy_eV_per_atom": -1.8, "structure_is_from": "the Materials Project"}, {"formula": "CsBr", "space_group": "Pm-3m", "share_of_atoms": 0.1, "formation_energy_eV_per_atom": -2.06, "structure_is_from": "the Materials Project"}], "energy_above_that_mixture_meV_per_atom": -12}, "notes_on_the_results": {"notes": ["Through its 6 Br, Na shares corners with 6 Sc. Through its 6 Br, Sc shares corners with 6 Na. That count leaves out Cs.", "No moments survive from a start with parallel spins.", "The band gap is indirect, from Γ to X. The least direct gap lies at Γ."], "on_the_method": {"known_error": "On compounds with a large volume per atom in our tests, it missed measured formation enthalpies by 0.06 eV per atom and volumes by 1.7% on average. Its competing phases and elements may have used any of our builds. Put on one zero, their energies agreed within 0.13 meV per atom in nine of ten, but about one magnetic run in fifty ended in another state."}}, "run_times": {"relaxation_and_ground_state": ["r²SCAN+rVV10 single point, 2 runs (10 atoms): 7 s (5×5×5 k-mesh) and 8 s (3×3×3 k-mesh, spin-polarised) on 4 vCPUs (Intel Xeon).", "r²SCAN+rVV10 relaxation (10 atoms, 3×3×3 k-mesh, 5 steps): 9 s on 4 vCPUs (Intel Xeon).", "r²SCAN+rVV10 single point with band energies, 2 runs (10 atoms, 3×3×3 k-mesh): 8 s (bands at 5 k-points) and 9 s (bands at 21 k-points) on 4 vCPUs.", "Together these used 2.7 vCPU-minutes."]}}